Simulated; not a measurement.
{"property": "XPS core-level shifts at a defect", "host": "bixbyite In₂O₃", "formula": "In2O3", "space_group": "Ia-3", "defect": "P on a site of O", "symbol": "P_O(+1)", "charge": 1, "series": ["Core-level shifts of P in bixbyite In₂O₃", "Core-level shifts of the host's atoms around a guest on a site of O in bixbyite In₂O₃"], "method": "Every value is calculated by DFT, and not measured, in the plane-wave PAW program VASP 6.6.1. The cell has 160 sites, on a lattice from r²SCAN in our DFT code, with one mean-value k-point, a cutoff of 410 eV and the PAW files In_d, O and P_GW. The start is the lowest state of this charge in an earlier search of many sites, shapes and spins, in r²SCAN and HSE06. Its relaxation is in the meta-GGA r²SCAN, as a closed shell. That state's bonds, charges and core levels are used to choose at most three atoms, within 5.5 Å of the defect. On that structure, r²SCAN, the screened hybrid HSE06 and the GGA PBEsol give each one's binding energy as the difference of two total energies (ΔSCF), without and with a whole core hole. Its electron leaves the cell, the valence electrons relax, and the atoms and the other core electrons are held. The hole has no spin, and there is no spin–orbit coupling. Such an energy holds a constant of the PAW file, so only its shift is given, from a reference in the same supercell. Our own code aligns each cell with the perfect one by its far atoms' core levels, and takes out the potential of a charged defect's images, as Kumagai and Oba's point charges (Phys. Rev. B 89, 195205) in the crystal's calculated static permittivity. Bader charges are from critic2, with the smooth valence density summed in the whole density's basins, so they can differ from all-electron ones. The warm-ups start from neutral atoms' density, which in a charged cell draws a harmless warning from VASP's mixer (BRMIX).", "definitions": "A positive shift is to a higher binding energy. It's that between two peaks of one sample, with one Fermi level, in the limit of few defects. A defect that moves the Fermi level also moves all the peaks together, which isn't counted. A charged defect's own potential is counted, with no screening by free carriers or by a nearby defect of the other sign. The initial-state part is from the Kohn–Sham core level in the ground state, and the screening part is the rest, which is negative where the electrons screen the hole better than at the reference. The final state is the one that an SCF with a closed shell reached, and there are no satellites, widths or intensities. Few atoms lie beside a dilute defect, so a shift doesn't show that its peak could be seen. A small v is a vacancy.", "lab_check": "This method missed its lab check, whose mark was a mean miss of 25%. On 36 shifts of a host's atom with one or two known bonds changed, r²SCAN's mean miss was 0.63 eV, or 56% of the measured shifts' mean size (59% in HSE06 and 52% in PBEsol). Of the 34 that were measured at 0.3 eV or more, it gave 33 the right sign and 1 almost no shift, but it gave the smaller shift of Si–H in silicon the wrong sign. All are lines of O, C, Si, Ge or As, so no metal's line was checked, and none was measured at a lone defect in a bulk crystal. They are of the same bond at a surface, at an interface or in a film, where its strain, screening and charge differ. Our shift was too large in 13 of the 14 where our defect was charged (mostly O–H), and too small in 15 of the 22 where it was neutral. On 6 shifts between two forms of a guest, mostly in heavily doped or implanted samples, r²SCAN's mean miss was 2.55 eV (89%), with every sign right. Most of that miss is from two shifts in SiO₂ between forms of opposite charge, which it made about 2.5 times too large.", "known_error": "In our tests in r²SCAN, a cell about twice as large moved 35 shifts at 16 charged defects by a mean 0.02 eV (1.5% of their mean size) and at most 0.08, and 12 shifts at 6 neutral ones by a mean 0.04 eV (6%) and at most 0.15, at a deep defect in silicon. A cutoff of 600 eV with harder PAW files for the light elements moved 20 shifts by a mean 0.01 eV (0.7%). Like atoms' core levels in the perfect cells differ by up to 0.04 eV, and mostly by under 0.01, so a shift of under 0.1 eV means little. Searching 47 defects again, with three times the random moves, found a state that was over 0.1 eV lower at 5 of their 154 stable charges (3%), all in oxides.", "notes": ["In our tests on a few gas molecules, the frozen core of this PAW file for P made P 2p shifts about 8% larger than all-electron ΔSCF's in PySCF."], "lines": [{"line": "P 2p", "atom": "P1", "which": "the defect's own P", "neighbours_in_r²SCAN": "1 O at 1.70 Å and 3 In at 2.34 to 2.53 Å", "Bader_charge_in_r²SCAN_e": 0.03, "against": "the line of P_In(+2) in the same crystal", "shift_eV": {"r²SCAN": -4.7, "HSE06": -4.7, "PBEsol": -4.14}, "agreement_between_methods": "The three methods agree on the sign. They span 0.56 eV, or 12% of their mean size.", "parts_in_r²SCAN_eV": {"initial_state": -3.56, "screening": -1.14}, "alignment_and_images_included_in_r²SCAN_eV": -0.15, "reference_sites_in_r²SCAN": [{"neighbours": "4 O at 1.56 to 1.59 Å", "Bader_charge_e": 3.68}]}, {"line": "O 1s", "atom": "O2", "which": "the O whose bonds the defect changes most, or one of several such, which is on or near a site of its own, 1.7 Å from the nearest part of the defect", "neighbours_in_r²SCAN": "1 P at 1.70 Å and 2 In at 2.21 to 2.23 Å", "Bader_charge_in_r²SCAN_e": -1.41, "against": "the line of O in the perfect crystal", "shift_eV": {"r²SCAN": 1.53, "HSE06": 1.51, "PBEsol": 1.42}, "agreement_between_methods": "The three methods agree on the sign. They span 0.11 eV, or 7% of their mean size.", "parts_in_r²SCAN_eV": {"initial_state": 1.4, "screening": 0.13}, "alignment_and_images_included_in_r²SCAN_eV": 0.36, "reference_sites_in_r²SCAN": [{"neighbours": "4 In at 2.13 to 2.23 Å", "Bader_charge_e": -1.29}]}, {"line": "In 3d", "atom": "In3", "which": "the In whose bonds the defect changes most, or one of several such, which is on or near a site of its own, 2.3 Å from the nearest part of the defect", "neighbours_in_r²SCAN": "4 O at 2.09 to 2.18 Å and 1 P at 2.34 Å", "Bader_charge_in_r²SCAN_e": 1.63, "against": "the line of In on the same kind of site in the perfect crystal", "shift_eV": {"r²SCAN": 0.29, "HSE06": 0.3, "PBEsol": 0.3}, "shift_from_the_mean_line_of_all_its_sites_eV": {"r²SCAN": 0.3, "HSE06": 0.31, "PBEsol": 0.31}, "agreement_between_methods": "The three methods agree on the sign. They span 0.01 eV, or 3% of their mean size.", "parts_in_r²SCAN_eV": {"initial_state": 0.65, "screening": -0.36}, "alignment_and_images_included_in_r²SCAN_eV": 0.35, "reference_sites_in_r²SCAN": [{"share": 0.25, "neighbours": "6 O at 2.18 Å", "Bader_charge_e": 1.94, "shift_from_the_mean_eV": -0.04}, {"is_this_atom's": true, "share": 0.75, "neighbours": "6 O at 2.13 to 2.23 Å", "Bader_charge_e": 1.93, "shift_from_the_mean_eV": 0.01}]}], "structure_in_r²SCAN": {"shape": "One P lies 0.97 Å from a 4-fold site of O, with 1 O at 1.70 Å and 3 In at 2.34 to 2.53 Å.", "largest_force_eV_per_Å": 0.05, "triplet_above_the_closed_shell_at_this_structure_and_k_point_eV": 1.52, "nearest_and_most_shifted_atoms": {"columns": "atom, x, y and z (Å from the defect's middle), Bader charge (e), and initial-state shift (eV; In 3d, O 1s and P 2p) from its own site in the perfect crystal, or for one of the defect's own atoms from its reference", "rows": ["P1 0.000 0.000 0.000 +0.03 -3.56", "O2 -1.237 0.161 -1.153 -1.41 +1.40", "In3 -0.312 -2.288 -0.353 +1.63 +0.65", "In4 2.160 1.214 -0.478 +1.76 +0.40", "In5 -0.152 1.263 2.190 +1.78 +0.28", "O6 -1.654 2.286 1.049 -1.28 +0.13", "O7 1.181 2.652 0.929 -1.28 +0.10", "O8 0.813 2.291 -1.908 -1.28 +0.11", "In9 -2.972 1.292 -0.380 +1.94 +0.41", "In10 2.243 -1.493 1.866 +1.87 +0.77", "In11 -0.675 1.284 -2.994 +1.94 +0.34", "O12 1.166 -0.290 3.208 -1.27 +0.57", "O13 0.937 -3.111 1.149 -1.27 +0.68", "O14 -1.991 -2.668 0.982 -1.28 +0.38", "O15 1.289 -2.694 -1.772 -1.28 +0.35", "In16 -0.381 3.448 -0.399 +1.93 +0.23", "O17 -1.590 -2.967 -1.862 -1.27 +0.86", "In18 -2.939 -1.426 -2.602 +1.91 +0.70", "O19 -1.918 -0.247 -4.007 -1.27 +0.57"]}, "references": {"P_In(+2)": "One P lies 0.43 Å from a 6-fold site of In, with 4 O at 1.56 to 1.59 Å. The site of In that holds P is of kind 2 of 2, which has 6 O at 2.13 to 2.23 Å in the perfect crystal."}, "primitive_cell_Å": ["5.0785 5.0785 5.0785", "5.0785 -5.0785 -5.0785", "-5.0785 5.0785 -5.0785"], "supercell_matrix": [[-1, 1, 0], [-1, -1, -2], [-1, -2, -1]], "nearest_image_Å": 14.4}, "run_times": ["r²SCAN relaxation in VASP, with core levels and a triplet's single point, 2 runs (160 atoms): 1,563 to 1,763 s each on 16 vCPUs (AMD EPYC).", "r²SCAN relaxation of the perfect cell in VASP, with core levels and Bader charges (160 atoms): 545 s on 16 vCPUs (AMD EPYC).", "r²SCAN single point in VASP, and its Bader charges in critic2, 3 runs (160 atoms): 429 to 965 s each on 16 vCPUs (AMD EPYC, Intel Xeon).", "r²SCAN single points without a core hole and with each, in VASP, from a semilocal warm-up, 4 runs (160 atoms): 1,278 to 3,025 s each on 16 vCPUs (AMD EPYC, Intel Xeon).", "HSE06 single point without a core hole, in VASP, from a semilocal warm-up, 3 runs (160 atoms): 1,614 to 2,864 s each on 16 vCPUs (AMD EPYC, Intel Xeon).", "HSE06 single point with a core hole, in VASP, from a semilocal warm-up, 7 runs (160 atoms): 1,408 to 3,630 s each on 16 vCPUs (AMD EPYC, Intel Xeon).", "PBEsol single points without a core hole and with each, in VASP, from a semilocal warm-up, 4 runs (160 atoms): 432 to 1,126 s each on 16 vCPUs (AMD EPYC).", "PBEsol single point without a core hole, in VASP, from a semilocal warm-up (160 atoms): 215 s on 16 vCPUs (AMD EPYC)."]}